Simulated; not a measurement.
{"formula": "AgZnPO4", "space_group": "I-4", "property": "relaxed structure and formation energy", "method": {"name": "r²SCAN", "program": "dft", "known_error": "On oxides and halides in our tests, it missed measured formation enthalpies by 0.07 eV per atom and volumes by 1% on average. Its competing phases and elements may have used any of our builds. Put on one zero, their energies agreed within 0.13 meV per atom in nine of ten, but about one magnetic run in fifty ended in another state."}, "notes": ["A learned potential took the relaxation's first steps, and DFT finished it. No distortion of lower symmetry was looked for, except any that an order of spins or orbitals brings, so the crystal may be unstable against one.", "The hull is built from a list of measured and predicted phases of these elements, in the same method. Most of those were relaxed by a learned potential and then loosely by DFT, which in a few left the potential's cell as it was.", "In our tests the cohesive energies of 22 transition metals missed by 0.4 eV per atom on average, and a compound carries its elements' errors in proportion.", "The formation energy is relative to fcc Ag, hcp Zn, black P (measured enthalpies usually start from red P or else from white P, which lies higher) and O₂ molecules.", "r²SCAN puts Cu's and Ag's filled d levels too high, so such a compound's gap is typically 0.8 to 1.5 eV too narrow, and can close."], "caution": "Some of these results are doubtful; see the notes after them.", "values": {"formation_energy_eV_per_atom": -1.791, "energy_above_hull_meV_per_atom": 9, "cohesive_energy_eV_per_atom": 4.52, "band_gap_eV": 2.4, "gap_is_direct": false, "least_direct_gap_eV": 2.84, "density_g_per_cm3": 4.49, "volume_Å3_per_atom": 14.18, "magnetic_order": "none", "dimensions_of_bonding": 3, "is_polar": false, "nearest_neighbours_Å": {"P–O": 1.54, "Zn–O": 1.95, "Ag–O": 2.38}, "neighbours": {"Ag": "4 O at 2.38 Å [AgO₄, with angles of 101 and 129°]", "Zn": "4 O at 1.95 Å [ZnO₄ tetrahedron, angles 106 to 117°]", "P": "4 O at 1.54 Å", "O": "1 P at 1.54 Å, 1 Zn at 1.95 Å (P–O–Zn 131°) and 1 Ag at 2.38 Å"}, "shortest_distances_of_other_pairs_Å": {"Ag–Zn": 3.63}, "lowest_mixture_of_other_formulas": [{"formula": "Zn3(PO4)2", "space_group": "C2/c", "share_of_atoms": 0.619, "formation_energy_eV_per_atom": -2.133, "structure_is_from": "the Materials Project"}, {"formula": "Ag3PO4", "space_group": "C2/c", "share_of_atoms": 0.381, "formation_energy_eV_per_atom": -1.234, "structure_is_by_analogy": true}], "energy_above_that_mixture_meV_per_atom": 0}, "measured": ["Measured on ZnAgPO4 (P21/c): volume 14.08 Å³/atom (296 K, diffraction)."], "structure": {"cell": {"a": 5.139, "c": 7.519}, "sites": [["Ag", "2a", 0, 0, 0], ["Zn", "2b", 0, 0, 0.5], ["P", "2c", 0, 0.5, 0.25], ["O", "8g", 0.1371, 0.2923, 0.3649]], "relaxed_in": "r²SCAN", "before_relaxation": {"source": "a calculated one from the Alexandria database", "space_group": "I-4", "cell": {"a": 5.208, "c": 7.644}, "sites": [["Ag", "2a", 0, 0, 0], ["Zn", "2b", 0, 0, 0.5], ["P", "2c", 0, 0.5, 0.25], ["O", "8g", 0.1365, 0.2931, 0.3642]]}}, "notes_on_the_results": {"notes": ["Through its 4 O, Ag shares corners with 4 Zn and 4 P. Through its 4 O, Zn shares corners with 4 Ag and 4 P. Through its 4 O, P shares corners with 4 Ag and 4 Zn.", "The crystal lies 9 meV per atom above another structure of this formula, a measured one (COD 2228075) in space group P2_1/c. That structure has a formation energy of −1.800 eV per atom and 14.0 Å³ per atom, and is listed with 28 atoms in its primitive cell. On its own mesh of k-points, that structure's gap is 2.3 eV in r²SCAN.", "The Ag₃PO₄ in the mixture lies 12 meV per atom below a measured form, which is in space group P-43n (COD 1007043).", "No moments survive from a start with parallel spins.", "The band gap is indirect, from a point near k = (0.28, 0.16, 0.96) to Γ. The least direct gap lies at Γ. Here k is in the reciprocal axes of the conventional cell."]}, "run_times": {"relaxation_and_ground_state": ["The learned potential PET-MAD, first guess at the structure, which DFT may not use (7 atoms): 17 s on 4 vCPUs (AMD EPYC).", "r²SCAN single point, 2 runs (7 atoms): 5 s (400 k-points) and 6 s (5×5×5 k-mesh, spin-polarised) on 4 vCPUs (AMD EPYC).", "r²SCAN relaxation (7 atoms, 5×5×5 k-mesh, 4 steps): 7 s on 4 vCPUs (AMD EPYC).", "r²SCAN single point with band energies, 3 runs (7 atoms, 5×5×5 k-mesh): from 4 s (bands at 15 k-points) to 12 s (bands at 26 k-points) on 4 vCPUs, summing to 21 s.", "Together these used 3.7 vCPU-minutes."]}}